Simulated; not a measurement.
{"series": "Scattering at the faces of CoSi2 (fluorite), with one adsorbed C in the cell", "what_changes": "the face", "about": "These values are gathered from the members' own records, and the series may have further members that aren't given here. A pair of members is compared in the methods that have both. The methods disagree on it if two put it in opposite orders, each by more than any stated margin, and it's otherwise too close to tell if one is within that margin. Signs are counted likewise. A percentage is null where the mean size is within the margin. Agreement between methods doesn't show that they're right.", "quantities": [{"quantity": "the defect's cross-section, in Å²", "methods_and_checks": ["Plane-wave PAW DFT in the DFT code gave the probabilities with which the face reflects each Bloch state at the Fermi level of a half-infinite crystal into each other one. Boltzmann's equation then gave what that costs a current along the face, with the crystal's own band velocities and one mean free path for all states. Nothing is fitted. Structures were relaxed in r²SCAN (with rVV10 under a sheet), in cells about 1 nm wide, but for steps and ordered layers. A learned potential first relaxed any defects and roughness, and annealed or melted any cover that was laid at random, which may have ordered. All methods share those structures. Faces and their endings were chosen by their geometry, and not by their energies. drift_lost is 0 for a face that keeps every electron's velocity along it, and 1 for a diffuse one, and it passes 1 where electrons are turned back. One minus it is the specularity that gives a thick film the same resistivity under Fuchs' boundary condition on this crystal's own Fermi surface. That isn't the one that the free-electron formula would fit, nor the share that keeps its wavevector. The added resistivity times the thickness is for one such face on a film that is much thicker than the mean free path, and doesn't depend on that path. Both are means over the current's directions in the face, unless one is named. A point defect's cross-section is the rise in drift_lost over the flat bare face's, times the area for each defect. The atoms are frozen. Left out are roughness on scales beyond the cell, any conduction by surface states or by a covering layer itself, collisions while an electron lingers at the face, and a thin film's own quantised bands. This method missed its lab check. The main method differed from 14 measured rises in resistivity of thin single-crystal films, of 6 elemental metals, by a factor of 1.8 on average (all too low), with a guessed roughness or cover and the other face diffuse. In the one magnet it was over fourfold too low. It differed from 12 measured effects of covering or roughening a face by a factor of 2.0 on average, and on differences between one metal's covers did hardly better than predicting none. Nearly all of those measurements are from one laboratory. No compound has a firm check. Earlier calculations of scattering at faces missed too. For adsorbates in eight small cells, a cutoff of 570 eV, a thicker slab and a denser self-consistent mesh each moved drift_lost by at most 1.5%, four times the summed k-points by at most 3% (but one bare face's by 7%), and a deeper and finer relaxation by at most 6%. Cells 1.5 times as wide moved it by at most 3% for four rough faces and by +13% for an oxidised one, and raised four lone adsorbates' cross-sections by 0 to 23%. A smearing of 0.2 eV can itself change a face's reflections. Quantum wave packets, in tight-binding models fitted to DFT, were run on wide unrelaxed films 4 to 10 nm thick, with a lifetime of 15 fs. Their rise over the bulk's resistivity was the following multiple of this model's for the same finite film: 1.07 to 1.4 for rough Cu(111) and Cu(100), 1.4 to 1.6 for rough Rh(111), 1.6 to 2.4 for rough Mo(100), 0.8 to 0.9 for flat Cu(111), 1.2 to 1.3 for flat Rh(111), and 1.6 to 1.9 for flat Mo(100). On flat Cu(100) they gave a rise of 2 to 4%, where this model gives under 0.5%."], "members": [{"member": "CoSi2(111), ending in Si that lies 0.77 Å above the next layer, of Co", "note": "It has one in each 147 Å².", "r²SCAN": 32.3, "PBEsol": 30.6, "LAK": 33.4}, {"member": "CoSi2(100), ending in Si", "note": "It has one in each 113 Å². In this cell the flat bare face is reconstructed, with its outermost atoms 0.23 Å rms off the crystal's period. It may differ in another cell or when warm. Even the face's atoms over 4.8 Å from the defect moved by 0.24 Å rms, so its cross-section may include a change of the whole cell's reconstruction, and not be a lone defect's."}, {"member": "CoSi2(110)", "note": "It has one in each 120 Å². In this cell the flat bare face is reconstructed, with its outermost atoms 0.06 Å rms off the crystal's period. It may differ in another cell or when warm.", "r²SCAN": 54.0, "PBEsol": 53.8, "LAK": 54.6}]}, {"quantity": "the rise in resistivity times thickness for one defect on each nm², in µΩ cm nm", "methods_and_checks": ["Plane-wave PAW DFT in the DFT code gave the probabilities with which the face reflects each Bloch state at the Fermi level of a half-infinite crystal into each other one. Boltzmann's equation then gave what that costs a current along the face, with the crystal's own band velocities and one mean free path for all states. Nothing is fitted. Structures were relaxed in r²SCAN (with rVV10 under a sheet), in cells about 1 nm wide, but for steps and ordered layers. A learned potential first relaxed any defects and roughness, and annealed or melted any cover that was laid at random, which may have ordered. All methods share those structures. Faces and their endings were chosen by their geometry, and not by their energies. drift_lost is 0 for a face that keeps every electron's velocity along it, and 1 for a diffuse one, and it passes 1 where electrons are turned back. One minus it is the specularity that gives a thick film the same resistivity under Fuchs' boundary condition on this crystal's own Fermi surface. That isn't the one that the free-electron formula would fit, nor the share that keeps its wavevector. The added resistivity times the thickness is for one such face on a film that is much thicker than the mean free path, and doesn't depend on that path. Both are means over the current's directions in the face, unless one is named. A point defect's cross-section is the rise in drift_lost over the flat bare face's, times the area for each defect. The atoms are frozen. Left out are roughness on scales beyond the cell, any conduction by surface states or by a covering layer itself, collisions while an electron lingers at the face, and a thin film's own quantised bands. This method missed its lab check. The main method differed from 14 measured rises in resistivity of thin single-crystal films, of 6 elemental metals, by a factor of 1.8 on average (all too low), with a guessed roughness or cover and the other face diffuse. In the one magnet it was over fourfold too low. It differed from 12 measured effects of covering or roughening a face by a factor of 2.0 on average, and on differences between one metal's covers did hardly better than predicting none. Nearly all of those measurements are from one laboratory. No compound has a firm check. Earlier calculations of scattering at faces missed too. For adsorbates in eight small cells, a cutoff of 570 eV, a thicker slab and a denser self-consistent mesh each moved drift_lost by at most 1.5%, four times the summed k-points by at most 3% (but one bare face's by 7%), and a deeper and finer relaxation by at most 6%. Cells 1.5 times as wide moved it by at most 3% for four rough faces and by +13% for an oxidised one, and raised four lone adsorbates' cross-sections by 0 to 23%. A smearing of 0.2 eV can itself change a face's reflections. Quantum wave packets, in tight-binding models fitted to DFT, were run on wide unrelaxed films 4 to 10 nm thick, with a lifetime of 15 fs. Their rise over the bulk's resistivity was the following multiple of this model's for the same finite film: 1.07 to 1.4 for rough Cu(111) and Cu(100), 1.4 to 1.6 for rough Rh(111), 1.6 to 2.4 for rough Mo(100), 0.8 to 0.9 for flat Cu(111), 1.2 to 1.3 for flat Rh(111), and 1.6 to 1.9 for flat Mo(100). On flat Cu(100) they gave a rise of 2 to 4%, where this model gives under 0.5%."], "members": [{"member": "CoSi2(111), ending in Si that lies 0.77 Å above the next layer, of Co", "note": "It has one in each 147 Å².", "r²SCAN": 6.09, "PBEsol": 5.69, "LAK": 6.36}, {"member": "CoSi2(100), ending in Si", "note": "It has one in each 113 Å². In this cell the flat bare face is reconstructed, with its outermost atoms 0.23 Å rms off the crystal's period. It may differ in another cell or when warm. Even the face's atoms over 4.8 Å from the defect moved by 0.24 Å rms, so its cross-section may include a change of the whole cell's reconstruction, and not be a lone defect's."}, {"member": "CoSi2(110)", "note": "It has one in each 120 Å². In this cell the flat bare face is reconstructed, with its outermost atoms 0.06 Å rms off the crystal's period. It may differ in another cell or when warm.", "r²SCAN": 9.36, "PBEsol": 9.13, "LAK": 9.6}]}]}